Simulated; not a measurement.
{"formula": "Cs2C3HO3N3·2H2O", "space_group": "Imm2", "property": "Bader charges", "method": {"name": "r²SCAN, with Bader's analysis of the density", "program": "our DFT code", "known_error": "In our tests on over 100 crystals, our DFT code's and VASP's mean charges of an element differed by 0.01 e in the median, and by about 0.3 e at most, in perchlorates, where our DFT code's match a calculation with all the electrons."}, "notes": ["Sites are numbered by element in the order of the structure's list, and are given only where an element's atoms differ by 0.05 e or more.", "A Bader charge is not an oxidation state: in a salt it's usually smaller, and in an alloy it also counts how the atoms share the space.", "Our own script averages the atoms' charges, and gives any maximum of the density on a bond between two like atoms of a non-metal or metalloid to those atoms.", "The remaining notes are on the crystal's structure and ground state.", "The gap in r²SCAN is typically 20 to 30% too narrow, by our tests."], "structure": {"cell": {"a": 4.054, "b": 17.995, "c": 6.668}, "sites": [["Cs", "4d", 0, 0.3537, 0], ["C", "2a", 0, 0, 0.2811], ["C", "4d", 0, 0.0669, 0.9854], ["O", "2a", 0, 0, 0.4706], ["O", "4d", 0, 0.1258, 0.8815], ["O", "4d", 0, 0.2836, 0.531], ["N", "2a", 0, 0, 0.885], ["N", "4d", 0, 0.0671, 0.185], ["H", "2a", 0, 0, 0.7316], ["H", "8e", 0.189, 0.3138, 0.4902]], "relaxed_in": "r²SCAN", "starting_structure": "a calculated one from the Open Quantum Materials Database"}, "values": {"mean_charges_e": {"Cs": 0.9, "C": 1.89, "O": -1.29, "N": -1.33, "H": 0.6}, "charges_of_unlike_sites_e": {"C1": 1.82, "C2": 1.92, "H1": 0.53, "H2": 0.61}, "mean_basin_volumes_Å3": {"Cs": 36.3, "C": 4.8, "O": 18.8, "N": 16.2, "H": 2.0}}, "ground_state": {"method": "r²SCAN", "program": "our DFT code", "energy_above_hull_meV_per_atom": 3, "magnetic_order": "none"}, "run_times": {"this_property": ["Our DFT code, r²SCAN single point with Bader charges (18 atoms, 200 k-points): 44 s on 4 vCPUs (Intel Xeon)."]}}